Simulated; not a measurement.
{"series": "The residual resistivity of amorphous Rh–Ti", "what_changes": "the share of Ti", "about": "These values are gathered from the members' own records, and the series may have further members that aren't given here. A pair of members is compared in the methods that have both. The methods disagree on it if two put it in opposite orders, each by more than any stated margin, and it's otherwise too close to tell if one is within that margin. Signs are counted likewise. A percentage is null where the mean size is within the margin. Agreement between methods doesn't show that they're right.", "quantities": [{"quantity": "the residual resistivity, in µΩ·cm", "methods_and_checks": ["The Kubo–Greenwood formula on plane-wave DFT in VASP, with our own extrapolation from an added scattering rate η to none, in three glasses of about 140 atoms that a learned potential quenched, with their atoms at rest after relaxations by a learned potential and then PBEsol. The cells' scatter leaves a value unsure by several per cent or more, in all the methods alike, so close members' order is unsure. We haven't tested the size of the glass's cell, or the speed of its quench. This method missed its lab check on glasses. r²SCAN (or PBEsol, for one with moments) was off by a factor of 1.5 on average, where our limit for passing is 1.35, against the measured resistivities of 14 amorphous alloys of transition metals with Si, Al or N. It was too low for 12 of them, and sevenfold too low for the richest in Si. It also put two of Ti with Si in the wrong order, among three pairs that differ only in composition. All were of two elements, only one had N, and none had Cu, Ru, Rh, Ir, B, C, O or two transition metals."], "members": [{"member": "35.0 at.% Ti", "note": "A glass has some crystalline order, by its bonds' orientations or its Bragg peaks.", "r²SCAN": 167.0, "PBEsol": 164.0, "LDA": 163.0}, {"member": "50.0 at.% Ti", "r²SCAN": 193.0, "PBEsol": 180.0, "LDA": 176.0}, {"member": "65.0 at.% Ti", "r²SCAN": 165.0, "PBEsol": 149.0, "LDA": 145.0}], "agreement": {"margin": 10.0, "all methods": {"on_each_member's_sign": {"agree": 3, "disagree": 0}, "on_each_pair's_order": {"agree": 2, "disagree": 0, "too_close_to_tell": 1}}, "PBEsol against r²SCAN": {"on_each_member's_sign": {"agree": 3, "disagree": 0}, "on_each_pair's_order": {"agree": 2, "disagree": 0, "too_close_to_tell": 1}, "mean_difference": -10.7, "mean_absolute_difference_as_percent_of_the_mean_size": 6.1, "mean_absolute_difference_in_changes_between_members_as_percent_of_their_mean_size": 46.4}, "LDA against r²SCAN": {"on_each_member's_sign": {"agree": 3, "disagree": 0}, "on_each_pair's_order": {"agree": 2, "disagree": 0, "too_close_to_tell": 1}, "mean_difference": -13.7, "mean_absolute_difference_as_percent_of_the_mean_size": 7.8, "mean_absolute_difference_in_changes_between_members_as_percent_of_their_mean_size": 57.1}}}]}